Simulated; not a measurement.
{"formula": "MgAl2TiO6", "space_group": "R3", "property": "point defect", "of": {"defect": "Mg on Al's site", "site": ["Al", "3a", 0, 0, 0.7088]}, "method": {"name": "HSE06 supercell at one k-point, with the atoms held where r²SCAN left them after a search in PBEsol, and corrected for its size", "program": "VASP 6.6.1, with our DFT code for the band gap and the permittivities, and pydefect 0.10.1 for the correction", "known_error": "This sort of defect wasn't checked systematically, but donors' levels deeper than 0.1 eV were 0.3 eV from measured ones on average, and anion vacancies' 0.5 eV; it binds localised holes less deeply than our study in r²SCAN, by up to 2 eV in the widest gaps."}, "notes": ["Charges from +1 to −1 were calculated, in a supercell of 80 atoms whose images lie 9.8 Å apart. There, at one mean-value k-point, away from Γ, VASP relaxed eleven defect structures with PBEsol, and then, with r²SCAN, the best at each charge that the defect held. A relaxation stops, often at its first step in the second functional, once it is predicted to gain under 4 meV more in the first or 8 meV in the second, and that gain is counted. One that runs out of steps may have up to 50 meV left. The size correction (after Kumagai and Oba) uses a static permittivity of 13.8 to 15.0 by axis. Of two sites it is on the one that is lowest at a charge of −1, by 0.29 eV in PBEsol. Its other charges were started only there, and on another site its levels may differ.", "Only the nearest neighbours are listed, so longer bonds may be left out.", "In such a compound of Ti, HSE06's gap may be too wide as well as too narrow, and the levels' depths err with it.", "The remaining notes are on the crystal's structure and ground state.", "In a wide-gap oxide of Ti, V, Nb, Ta, Mo or W, the gap in r²SCAN is typically 0 to 15% below the measured edge of absorption, by our tests."], "structure": {"cell": {"a": 4.918, "c": 13.263}, "sites": [["Mg", "3a", 0, 0, 0], ["Al", "3a", 0, 0, 0.2132], ["Al", "3a", 0, 0, 0.7088], ["Ti", "3a", 0, 0, 0.5036], ["O", "9b", 0.03, 0.3474, 0.7814], ["O", "9b", 0.0552, 0.7004, 0.2782]], "relaxed_in": "r²SCAN", "starting_structure": "a calculated one from the Alexandria database"}, "values": {"host_band_gap_eV": 5.24, "stable_charges": [0, -1], "further_charges_may_be_stable": true, "transition_levels": [{"charges": "0/-1", "above_valence_band_eV": 0.74, "below_conduction_band_eV": 4.5}]}, "ground_state": {"method": "r²SCAN", "program": "our DFT code", "energy_above_hull_meV_per_atom": 46, "magnetic_order": "none"}, "notes_on_the_results": {"notes": ["VASP then ran HSE06 on two of the defect's structures and on the perfect cell, with the atoms held. Those are the states that were stable in r²SCAN or might become so, and the hybrid hasn't tested any other charge. The valence-band top is the perfect cell's highest level, moved by r²SCAN's step from its k-point to the true top, and the gap of 5.2 eV is HSE06's by our DFT code.", "As the Fermi level rises through the gap, the defect's charge goes from 0 to −1. (0/−1) lies 0.74 eV above the valence-band top and 4.50 eV below the conduction-band bottom. No positive state was found to be stable in the gap (but no starting structure put a second hole into the first one's distortion).", "Counting from the valence-band top, the study from r²SCAN's energies, in the same gap, has (0/−1) at 1.25 eV. That study's energy at a charge of 0 isn't plain r²SCAN's, whose self-interaction tends to spread a carrier. The trapped hole's energy is taken from its orbital, as calculated in the same structure without that carrier.", "At a charge of −1, it has 6 O at 1.99 to 2.08 Å, where Al had 6 O at 1.90 to 1.95 Å. At a charge of 0, with one unpaired electron and 69% of the atoms' spin on one O, it has 6 O at 1.96 to 2.21 Å, where Al had 6 O at 1.90 to 1.95 Å.", "With self-interaction taken out, the study in r²SCAN traps a hole 1.25 eV from the valence-band top, at a charge of 0. Methods can differ by half an eV or more on such a carrier, even on one structure."]}, "run_times": {"this_property": ["Our DFT code, r²SCAN single point (10 atoms, 100 k-points): 6 s on 4 vCPUs (Intel Xeon).", "Our DFT code, HSE06 single point with band energies (10 atoms, 4×4×4 k-mesh, bands at 2 k-points): 18 s on 16 vCPUs (Intel Xeon).", "Our DFT code, r²SCAN single point with band energies (10 atoms, 6×6×6 k-mesh, bands at 4 k-points): 11 s on 4 vCPUs (Intel Xeon).", "Our DFT code, r²SCAN DFPT Γ-point phonons, permittivity and Born charges with their ground state (10 atoms, 100 k-points, further k-points of its own for the field's response): 15 s on 16 vCPUs (Intel Xeon).", "pydefect, finite-size charge corrections, 15 runs: 2 to 3 s each on 4 vCPUs (AMD EPYC), summing to 34 s.", "Its runs, timed or not, include those on the perfect crystal, and the semilocal search for the defect's structures."]}}